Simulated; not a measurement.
{"formula": "CaSc4O6", "space_group": "Cmcm", "property": "Bader charges", "method": {"name": "r²SCAN, with Bader's analysis of the density", "program": "our DFT code", "known_error": "In our tests on over 100 crystals, our DFT code's and VASP's mean charges of an element differed by 0.01 e in the median, and by about 0.3 e at most, in perchlorates, where our DFT code's match a calculation with all the electrons."}, "notes": ["Sites are numbered by element in the order of the structure's list, and are given only where an element's atoms differ by 0.05 e or more.", "A Bader charge is not an oxidation state: in a salt it's usually smaller, and in an alloy it also counts how the atoms share the space.", "Our own script averages the atoms' charges, and gives any maximum of the density on a bond between two like atoms of a non-metal or metalloid to those atoms.", "Electrons between the atoms, as in an electride, count as an atom's unless the density has a maximum there."], "values": {"mean_charges_e": {"Ca": 1.56, "Sc": 1.84, "O": -1.49}, "charges_of_unlike_sites_e": {"Sc1": 1.92, "Sc2": 1.76, "O1": -1.55, "O2": -1.41, "O3": -1.53, "O4": -1.45}, "mean_basin_volumes_Å3": {"Ca": 11.3, "Sc": 9.1, "O": 13.4}}, "structure": {"cell": {"a": 3.111, "b": 10.363, "c": 15.836}, "sites": [["Ca", "4c", 0, 0.1535, 0.25], ["Sc", "8f", 0, 0.0996, 0.6347], ["Sc", "8f", 0, 0.3634, 0.5438], ["O", "4a", 0, 0, 0], ["O", "4c", 0, 0.8162, 0.25], ["O", "8f", 0, 0.273, 0.0854], ["O", "8f", 0, 0.4627, 0.6586]], "relaxed_in": "r²SCAN", "starting_structure": "a calculated one from the Alexandria database"}, "ground_state": {"method": "r²SCAN", "program": "our DFT code", "energy_above_hull_meV_per_atom": 50, "magnetic_order": "none"}, "run_times": {"this_property": ["Our DFT code, r²SCAN single point with Bader charges (22 atoms, 384 k-points): 16 s on 16 vCPUs (AMD EPYC)."]}}